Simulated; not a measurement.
{"formula": "Ni2PdSi", "space_group": "Cmcm", "property": "band gap", "method": {"name": "HSE06, without phonons or spin–orbit coupling", "program": "dft", "known_error": "In our tests HSE06 closed several narrow gaps, of up to 0.3 eV, and an optical one of 0.75 eV. A zero can also be false where the real crystal has a lower symmetry."}, "structure": {"cell": {"a": 3.496, "b": 8.314, "c": 6.639}, "sites": [["Ni", "8f", 0, 0.1421, 0.0565], ["Pd", "4c", 0, 0.4399, 0.25], ["Si", "4c", 0, 0.7311, 0.25]], "relaxed_in": "r²SCAN", "starting_structure": "a calculated one from the Alexandria database"}, "values": {"band_gap_eV": 0.0}, "ground_state": {"method": "r²SCAN", "program": "dft", "energy_above_hull_meV_per_atom": 44, "band_gap_eV": 0.0, "magnetic_order": "none"}, "run_times": {"this_property": ["HSE06 single point with band energies (8 atoms, 192 k-points, bands at 7 k-points): 2.4 min on 16 vCPUs (AMD EPYC)."]}}